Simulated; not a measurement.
{"formula": "NbCo3", "space_group": "P6_3mc", "property": "formation and cohesive energy", "units": {"formation energy": "eV per atom", "cohesive energy": "eV per atom"}, "notes": ["These energies are for 0 K, without zero-point motion, and without spin–orbit coupling unless their method names it.", "The starting structure is a calculated one from the Materials Project, with 24 atoms in the primitive cell.", "The real crystal is a Laves phase of the MgNi₂ type, with Co on a quarter of the Nb sites. This is an ordered model of it.", "Each ground state has the lowest of a few collinear magnetic orders, which needn't be the real crystal's.", "A method without structure_from relaxed the crystal itself. Its time sums all of its runs on this crystal, with any search of magnetic orders. A method with structure_from starts from that ground state, whose runs its time leaves out, and so does one with relaxed_again_from, which then relaxes the crystal by its own method. Runs on elements and free atoms, which many crystals share, are mostly left out too. Machines differ, so like runs' times can differ severalfold. K-points are counted before symmetry."], "calculated": {"learned potentials": [{"method": "MACE-MPA-0 (a learned potential that was trained on PBE), at its own relaxed structure and not DFT's", "program": "UPET 0.3.1; MACE 0.3.16; ASE 3.30", "values": {"formation energy": -0.1}, "vCPU_hours": 0.52, "longest_run": "The learned potentials MACE-MPA-0, PET-MAD, PET-OMat and PET-OMATPES, relaxation in each (24 atoms): 39 s on 4 vCPUs (AMD EPYC)", "time_is_shared_with": ["PET-OMATPES", "PET-OMat"]}, {"method": "PET-OMat (a learned potential that was trained on PBE), at its own relaxed structure and not DFT's", "program": "UPET 0.3.1; MACE 0.3.16; ASE 3.30", "values": {"formation energy": -0.088}, "vCPU_hours": 0.52, "longest_run": "The learned potentials MACE-MPA-0, PET-MAD, PET-OMat and PET-OMATPES, relaxation in each (24 atoms): 39 s on 4 vCPUs (AMD EPYC)", "time_is_shared_with": ["PET-OMATPES", "MACE-MPA-0"]}, {"method": "PET-OMATPES (a learned potential that was trained on r²SCAN), at its own relaxed structure and not DFT's", "program": "UPET 0.3.1; MACE 0.3.16; ASE 3.30", "notes": ["In our tests against r²SCAN, PET-OMATPES's formation energies were typically 0.1 eV too low for each Co (with a scatter of 0.1)."], "values": {"formation energy": -0.03}, "vCPU_hours": 0.52, "longest_run": "The learned potentials MACE-MPA-0, PET-MAD, PET-OMat and PET-OMATPES, relaxation in each (24 atoms): 39 s on 4 vCPUs (AMD EPYC)", "time_is_shared_with": ["PET-OMat", "MACE-MPA-0"]}], "the local density approximation": [{"method": "LDA", "program": "our DFT code", "notes": ["Its PAW files were made for PBE, and in tests two programs' LDA formation energies typically differed by 0.01 eV per atom, and by 0.02 in oxides."], "values": {"formation energy": -0.17}, "magnetic_order": "ferromagnetic", "vCPU_hours": 86, "longest_run": "Our DFT code, LDA single point (24 atoms, 192 k-points, spin-polarised, light settings): 19 min on 4 vCPUs (Intel Xeon)"}], "GGAs": [{"method": "AM05", "program": "VASP 6.6.1", "values": {"formation energy": -0.132}, "magnetic_order": "ferromagnetic, undecided"}, {"method": "BLYP", "program": "our DFT code", "values": {"formation energy": -0.097}, "magnetic_order": "ferromagnetic, undecided", "vCPU_hours": 285, "longest_run": "Our DFT code, BLYP single point, with its SCF unconverged (48 atoms, 128 k-points, spin-polarised, light settings): 67 min on 16 vCPUs (AMD EPYC)"}, {"method": "PBE", "program": "VASP 6.6.1", "values": {"formation energy": -0.11}, "magnetic_order": "ferromagnetic, undecided"}, {"method": "PBE", "program": "our DFT code", "values": {"formation energy": -0.109}, "magnetic_order": "ferromagnetic, undecided", "vCPU_hours": 262, "longest_run": "Our DFT code, PBE single point (48 atoms, 128 k-points, spin-polarised, light settings): 69 min on 32 vCPUs (Intel Xeon)"}, {"method": "PBEsol", "program": "our DFT code", "values": {"formation energy": -0.132}, "magnetic_order": "ferromagnetic, undecided", "vCPU_hours": 116, "longest_run": "Our DFT code, PBEsol single point (24 atoms, 192 k-points, spin-polarised, light settings): 21 min on 16 vCPUs (Intel Xeon)"}, {"method": "PBEsol", "program": "VASP 6.6.1", "values": {"formation energy": -0.134}, "magnetic_order": "ferromagnetic, undecided"}, {"method": "revPBE", "program": "our DFT code", "values": {"formation energy": -0.094}, "magnetic_order": "ferromagnetic, undecided", "vCPU_hours": 264, "longest_run": "Our DFT code, revPBE single point (48 atoms, 128 k-points, spin-polarised, light settings): 2.5 h on 16 vCPUs (AMD EPYC)"}, {"method": "RPBE", "program": "our DFT code", "values": {"formation energy": -0.089}, "magnetic_order": "ferromagnetic", "vCPU_hours": 63, "longest_run": "Our DFT code, RPBE single point (48 atoms, 128 k-points, spin-polarised, light settings): 58 min on 32 vCPUs (Intel Xeon)"}], "GGAs with dispersion forces": [{"method": "BEEF-vdW", "program": "VASP 6.6.1", "values": {"formation energy": -0.067}, "magnetic_order": "ferromagnetic, undecided"}, {"method": "optB86b-vdW", "program": "VASP 6.6.1", "values": {"formation energy": -0.116}, "magnetic_order": "ferromagnetic, undecided"}, {"method": "optB88-vdW", "program": "VASP 6.6.1", "values": {"formation energy": -0.115}, "magnetic_order": "ferromagnetic, undecided"}, {"method": "PBE+D3", "program": "our DFT code", "values": {"formation energy": -0.122}, "magnetic_order": "ferromagnetic, undecided", "vCPU_hours": 173, "longest_run": "Our DFT code, PBE+D3 single point (24 atoms, 192 k-points, spin-polarised, light settings): 32 min on 16 vCPUs (Intel Xeon)"}, {"method": "rev-vdW-DF2", "program": "VASP 6.6.1", "values": {"formation energy": -0.119}, "magnetic_order": "ferromagnetic, undecided"}, {"method": "revPBE+D3", "program": "our DFT code", "values": {"formation energy": -0.118}, "magnetic_order": "ferromagnetic, undecided", "vCPU_hours": 179, "longest_run": "Our DFT code, revPBE+D3 single point, with its SCF unconverged (24 atoms, 192 k-points, spin-polarised, light settings): 28 min on 16 vCPUs (Intel Xeon)"}, {"method": "rVV10", "program": "VASP 6.6.1", "values": {"formation energy": -0.119}, "magnetic_order": "ferromagnetic, undecided"}, {"method": "vdW-DF-cx", "program": "VASP 6.6.1", "values": {"formation energy": -0.121}, "magnetic_order": "ferromagnetic, undecided"}, {"method": "vdW-DF2", "program": "VASP 6.6.1", "values": {"formation energy": -0.099}, "magnetic_order": "ferromagnetic, undecided"}, {"method": "vdW-DF3-opt2", "program": "VASP 6.6.1", "values": {"formation energy": -0.123}, "magnetic_order": "ferromagnetic, undecided"}, {"method": "BEEF-vdW, with its ensemble's spread", "program": "VASP 6.6.1", "relaxed_again_from": "r²SCAN", "magnetic_order_of_its_ground_state": "ferromagnetic", "uncertainty_of_the_calculation": {"formation energy": 0.04}, "values": {"formation energy": -0.067}}], "meta-GGAs": [{"method": "LAK", "program": "VASP 6.6.1", "values": {"formation energy": -0.028}, "magnetic_order": "ferromagnetic"}, {"method": "revTPSS", "program": "VASP 6.6.1", "notes": ["In our tests this functional took one or more elements, which it isn't run on, to energies that seem too low by over 0.1 eV per atom. A compound could do the same."], "values": {"formation energy": -0.108}, "magnetic_order": "ferromagnetic, undecided"}, {"method": "r²SCAN", "program": "our DFT code", "values": {"formation energy": -0.034, "cohesive energy": 5.19}, "magnetic_order": "ferromagnetic", "vCPU_hours": 59, "longest_run": "Our DFT code, r²SCAN single point (48 atoms, 128 k-points, spin-polarised, light settings): 48 min on 32 vCPUs (Intel Xeon)", "notes_on_the_results": {"notes": ["Its formation energy is from bcc Nb (space group Im-3m) and ferromagnetic fcc Co (space group Fm-3m, lower in r²SCAN than its usual form)."]}}, {"method": "r²SCAN", "program": "VASP 6.6.1", "values": {"formation energy": -0.034, "cohesive energy": 5.16}, "magnetic_order": "ferromagnetic, undecided", "notes_on_the_results": {"notes": ["Its formation energy is from bcc Nb (space group Im-3m) and ferromagnetic fcc Co (space group Fm-3m, lower in r²SCAN than its usual form)."]}}, {"method": "r²SCAN+D3", "program": "our DFT code", "values": {"formation energy": -0.036}, "magnetic_order": "ferromagnetic", "vCPU_hours": 70, "longest_run": "Our DFT code, r²SCAN+D3 single point (48 atoms, 128 k-points, spin-polarised, light settings): 32 min on 32 vCPUs (AMD EPYC)"}, {"method": "r²SCAN+D4", "program": "our DFT code", "values": {"formation energy": -0.029}, "magnetic_order": "ferromagnetic", "vCPU_hours": 61, "longest_run": "Our DFT code, r²SCAN+D4 single point (48 atoms, 128 k-points, spin-polarised, light settings): 21 min on 32 vCPUs (AMD EPYC)"}, {"method": "r²SCAN+rVV10", "program": "our DFT code", "values": {"formation energy": -0.035, "cohesive energy": 5.47}, "magnetic_order": "ferromagnetic", "vCPU_hours": 104, "longest_run": "Our DFT code, r²SCAN+rVV10 single point (48 atoms, 128 k-points, spin-polarised, light settings): 42 min on 32 vCPUs (AMD EPYC)", "notes_on_the_results": {"notes": ["Its formation energy is from bcc Nb (space group Im-3m) and ferromagnetic fcc Co (space group Fm-3m, lower in r²SCAN+rVV10 than its usual form)."]}}], "hybrid functionals": [{"method": "B3LYP", "program": "our DFT code", "values": {"formation energy": 0.031}, "magnetic_order": "ferrimagnetic", "vCPU_hours": 139, "longest_run": "Our DFT code, B3LYP relaxation (24 atoms, 32 k-points, spin-polarised, 6 steps): 50 min on 32 vCPUs (AMD EPYC)"}, {"method": "HSE06", "program": "our DFT code", "values": {"formation energy": 0.003}, "magnetic_order": "ferromagnetic", "vCPU_hours": 198, "longest_run": "Our DFT code, HSE06 relaxation (48 atoms, 16 k-points, spin-polarised, 8 steps): 2.6 h on 32 vCPUs (AMD EPYC)"}, {"method": "HSE06+D3", "program": "our DFT code", "values": {"formation energy": 0.014}, "magnetic_order": "ferromagnetic", "vCPU_hours": 211, "longest_run": "Our DFT code, HSE06+D3 relaxation (24 atoms, 54 k-points, spin-polarised, 6 steps): 72 min on 32 vCPUs (Intel Xeon)"}, {"method": "HSEsol", "program": "our DFT code", "values": {"formation energy": 0.015}, "magnetic_order": "ferromagnetic", "vCPU_hours": 267, "longest_run": "Our DFT code, HSEsol relaxation (48 atoms, 16 k-points, spin-polarised, 6 steps): 2.2 h on 32 vCPUs (Intel Xeon)"}, {"method": "PBE0", "program": "our DFT code", "values": {"formation energy": 0.001}, "magnetic_order": "antiferromagnetic", "vCPU_hours": 400, "longest_run": "Our DFT code, PBE0 relaxation (48 atoms, 16 k-points, spin-polarised, 7 steps): 5.7 h on 32 vCPUs (AMD EPYC)", "notes_on_the_results": {"notes": ["Its relaxed structure has space group P3m1."]}}, {"method": "r²SCAN0", "program": "our DFT code", "values": {"formation energy": -0.057}, "magnetic_order": "ferromagnetic", "vCPU_hours": 489, "longest_run": "Our DFT code, r²SCAN0 relaxation (48 atoms, 16 k-points, spin-polarised, 7 steps): 4.2 h on 32 vCPUs (AMD EPYC)", "notes_on_the_results": {"notes": ["Its formation energy is from bcc Nb (space group Im-3m) and hcp Co (space group P6_3/mmc, antiferromagnetic in the lowest state that our search found in r²SCAN0, unlike the real metal)."]}}, {"method": "r²SCANh", "program": "our DFT code", "values": {"formation energy": -0.003}, "magnetic_order": "ferromagnetic", "vCPU_hours": 304, "longest_run": "Our DFT code, r²SCANh relaxation (48 atoms, 16 k-points, spin-polarised, 8 steps): 4.4 h on 32 vCPUs (AMD EPYC)"}], "the RPA": [{"method": "RPA", "program": "VASP 6.6.1", "structure_from": "r²SCAN", "magnetic_order_of_its_ground_state": "ferromagnetic", "qualified_as": {"formation energy": "from ferromagnetic hcp Co"}, "uncertainty_of_the_calculation": {"formation energy": 0.06, "cohesive energy": 0.46}, "notes": ["In our two tests on magnetic alloys the RPA was no surer than r²SCAN.", "The RPA's orbitals, r²SCAN's and not PBEsol's, were chosen here partly because they matched measured energies and volumes slightly better, in tests that may have included this crystal."], "values": {"formation energy": -0.07, "cohesive energy": 4.98}}]}, "without_a_value": [{"methods": ["r²SCAN in ABINIT", "MS2 in VASP", "r²SCAN-L in VASP"], "why": "It gave no result. It was stopped before it finished."}, {"methods": ["PBE+U in our DFT code"], "why": "Our set-up doesn't run it: PBE+U's Hubbard U and elements' energies were fitted to oxides, and don't hold in an alloy."}, {"methods": ["SCAN in VASP"], "why": "Our set-up doesn't run it."}, {"methods": ["OFR2 in VASP"], "why": "It gave no result. The electrons did not reach self-consistency."}, {"methods": ["AFQMC on cohesion, on r²SCAN in our DFT code"], "why": "Our set-up doesn't run it: As it's set up here, AFQMC walks closed shells at one k-point, so it takes only an insulator without moments, and this crystal isn't one."}, {"methods": ["diffusion Monte Carlo on cohesion, on r²SCAN in our DFT code"], "why": "Our set-up doesn't run it: As it's set up here, diffusion Monte Carlo takes only an insulator without moments, and this crystal isn't one."}]}